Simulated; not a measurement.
{"formula": "Rb2KAsBr6", "space_group": "Fm-3m", "property": "spin–orbit splittings at the band edges", "method": {"name": "r²SCAN with spin–orbit coupling", "program": "dft", "known_error": "In our tests on 11 semiconductors with no atom heavier than tellurium, r²SCAN's split-off energies were typically 5% under the measured ones (in Carrier and Wei, arXiv:cond-mat/0403409), while its gaps are usually too narrow, and its spin splittings have had only one test against measurement (Sakano et al., arXiv:1205.3005)."}, "notes": ["The bands, and so the gap, were made self-consistent with spin–orbit coupling, with no atom moved.", "The crystal has an inversion, which with time reversal keeps every level twofold, so no band's spins are split.", "The remaining notes are on the crystal's structure and ground state.", "The gap of a halide in r²SCAN+rVV10 is typically 25 to 35% too narrow, by our tests."], "values": {"r²SCAN_gap_without_the_coupling_eV": 3.19, "r²SCAN_gap_with_the_coupling_eV": 3.12, "valence_top_at": "L", "conduction_bottom_at": "L", "valence_spin_splitting_meV": 0, "valence_spin_splitting_coefficient_α_eV_Å": 0, "conduction_spin_splitting_meV": 0, "conduction_spin_splitting_coefficient_α_eV_Å": 0}, "structure": {"cell": {"a": 11.305}, "sites": [["Rb", "8c", 0.25, 0.25, 0.25], ["K", "4a", 0, 0, 0], ["As", "4b", 0.5, 0.5, 0.5], ["Br", "24e", 0.2676, 0, 0]], "relaxed_in": "r²SCAN+rVV10", "starting_structure": "a calculated one from the Materials Project"}, "ground_state": {"method": "r²SCAN+rVV10", "program": "dft", "energy_above_hull_meV_per_atom": 76, "magnetic_order": "none"}, "notes_on_the_results": {"notes": ["Without the coupling, neither edge is a threefold level that lies clear of the other bands, so no split-off energy is given."]}, "run_times": {"this_property": ["r²SCAN single point, 2 runs (10 atoms): 8 s (3×3×3 k-mesh) and 12 s (5×5×5 k-mesh) on 4 vCPUs (Intel Xeon).", "r²SCAN single point with band energies, 2 runs (10 atoms, 3×3×3 k-mesh): 7 s (bands at 3 k-points) and 10 s (bands at 22 k-points) on 4 vCPUs (Intel Xeon).", "r²SCAN+SOC single point with band energies (10 atoms, 3×3×3 k-mesh, with a search for the band edges over many further k-points): 8 s on 16 vCPUs (Intel Xeon).", "Together these used 4.6 vCPU-minutes."]}}